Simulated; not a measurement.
{"formula": "K3LiCd2F9", "space_group": "P-3m1", "property": "plasma frequency and Fermi velocity", "method": {"name": "r²SCAN", "program": "The DFT code and BoltzTraP2 26.3.1", "known_error": "In our tests on 28 metals, its plasma frequencies missed the measured ones by 13% in the median and were mostly too high, most of all in the magnets Fe and FeSn, at 1.7 and 2.6 times the measured."}, "notes": ["BoltzTraP2 interpolated the bands from 306 irreducible k-points. The sums over the Fermi surface are at 300 K, without spin–orbit coupling. The plasma frequency is Drude's, unscreened. All electrons are taken to have one mean free path λ, which isn't calculated. Correlations that make electrons heavier are left out.", "These are the figures of the magnetic order that is given, and can change much with that order.", "The remaining notes are on the crystal's structure and ground state.", "Without a U, r²SCAN can turn an insulating oxide or halide with moments into a metal.", "r²SCAN can give a metal moments that are too large, or that the real one lacks, and can choose the wrong order."], "caution": "The crystal's structure or ground state is in some doubt; see the notes after the results.", "values": {"plasma_frequency_eV": 0.94, "rms_fermi_velocity_1e5_m_per_s": 1.74, "resistivity_times_mean_free_path_1e-16_ohm_m2": 101, "lowest_plasma_frequency_eV": 0.61, "highest_plasma_frequency_eV": 1.07, "resistivity_times_mean_free_path_along_best_axis_1e-16_ohm_m2": 79.1, "resistivity_times_mean_free_path_along_worst_axis_1e-16_ohm_m2": 223, "spin_polarisation_of_current_percent": -100}, "structure": {"cell": {"a": 5.92, "c": 7.346}, "sites": [["K", "1a", 0, 0, 0], ["K", "2d", "1/3", "2/3", 0.3524], ["Li", "1b", 0, 0, 0.5], ["Cd", "2d", "1/3", "2/3", 0.8195], ["F", "3e", 0.5, 0, 0], ["F", "6i", 0.1599, 0.8401, 0.6611]], "relaxed_in": "r²SCAN", "starting_structure": "a calculated one from the Alexandria database"}, "ground_state": {"method": "r²SCAN", "program": "dft", "energy_above_hull_meV_per_atom": 19, "magnetic_order": "ferromagnetic", "kind_of_order_is_decided_in_this_method": false}, "notes_on_the_results": {"notes": ["The plasma frequency is 1.07 eV in the ab plane and 0.61 along c, with a root mean square of 0.94.", "The resistivity times λ is 79.1 × 10⁻¹⁶ Ω m² in the ab plane and 223 along c, with a harmonic mean of 101.", "The mean plasma frequency is 0.01 eV for the majority spin and 0.94 eV for the minority spin, which add in squares. In these sums the two spins have 0.00 and 0.17 states per eV and atom. With one relaxation time, the current's spin polarisation is 100%, in favour of the minority spin.", "The remaining notes are on the crystal's structure and ground state.", "The magnetic order is undecided, since a rougher run with opposed spins, which are slight within the atomic spheres, ended near or below parallel spins and wasn't followed up.", "The ground state's Fermi level lies about 0.2 eV below a gap of about 5.1 eV, with 1 hole between them for every 15 atoms."]}, "run_times": {"this_property": ["r²SCAN single point with band energies, 5 runs (15 atoms, 525 k-points, spin-polarised): from 26 s (bands at 101 k-points) to 48 s (bands at 320 k-points) on 16 vCPUs (Intel Xeon), summing to 3.2 min.", "BoltzTraP2, band interpolation and Boltzmann transport, 3 runs (15 atoms, 6 bands): from 3 s (55 irreducible k-points) to 3 s (306 irreducible k-points) on 4 vCPUs (AMD EPYC), summing to 9 s.", "Together these used 52 vCPU-minutes."]}}